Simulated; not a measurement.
{"formula": "C20H20F6O4PS12", "space_group": "P-1", "property": "vacancy", "of": {"defect": "P vacancy", "charge": 0}, "method": {"name": "r²SCAN+rVV10 supercell, relaxed in a fixed cell", "program": "dft", "known_error": "In 25 pure metals the vacancy's energy was 0.3 eV from the measured one on average and up to 1.1 eV off; no alloy or metallic compound was checked, and of magnetic compounds only two oxides, whose O vacancies were 0.3 and 0.9 eV too high."}, "caution": "The crystal's structure or ground state is in some doubt; see the notes after the results.", "structure": {"cell": {"a": 5.662, "b": 8.867, "c": 15.851, "alpha": 101.98, "beta": 97.56, "gamma": 106.81}, "sites": [["C", "2i", 0.2915, 0.6058, 0.093], ["C", "2i", 0.3202, 0.4289, 0.1796], ["C", "2i", 0.3444, 0.9613, 0.2574], ["C", "2i", 0.3751, 0.369, 0.6416], ["C", "2i", 0.3702, 0.9733, 0.7257], ["C", "2i", 0.3938, 0.527, 0.3569], ["C", "2i", 0.3991, 0.5342, 0.8206], ["C", "2i", 0.4292, 0.3431, 0.903], ["C", "2i", 0.496, 0.162, 0.4158], ["C", "2i", 0.4956, 0.2539, 0.4964], ["H", "2i", 0.1919, 0.5007, 0.0369], ["H", "2i", 0.2209, 0.3244, 0.1229], ["H", "2i", 0.2174, 0.7045, 0.0877], ["H", "2i", 0.2568, 1.0273, 0.2194], ["H", "2i", 0.2852, 0.0572, 0.7028], ["H", "2i", 0.274, 0.8313, 0.225], ["H", "2i", 0.3289, 0.2356, 0.8483], ["H", "2i", 0.3489, 0.6452, 0.8261], ["H", "2i", 0.3037, 0.9475, 0.7845], ["H", "2i", 0.384, 0.3167, 0.964], ["P", "1a", 0, 0, 0], ["O", "2i", 0.2405, 0.5629, 0.1732], ["O", "2i", 0.3359, 0.4743, 0.892], ["S", "2i", 0.1854, 0.3856, 0.718], ["S", "2i", 0.2249, 0.3553, 0.2714], ["S", "2i", 0.2527, 0.9811, 0.3636], ["S", "2i", 0.246, 0.2016, 0.5499], ["S", "2i", 0.2521, 0.5748, 0.4453], ["S", "2i", 0.2632, 0.7819, 0.6405], ["F", "2i", 0.0271, 0.8274, 0.0099], ["F", "2i", 0.0714, 0.967, 0.9034], ["F", "2i", 0.2945, 0.0903, 0.0451]], "relaxed_in": "r²SCAN+rVV10", "starting_structure": "a measured one from the Crystallography Open Database"}, "values": {"formation_energy_with_its_atom_put_in_its_element_eV": null, "element_as": null, "change_of_net_moment_muB": null}, "ground_state": {"method": "r²SCAN+rVV10", "program": "dft", "energy_above_hull_meV_per_atom": 219, "magnetic_order": "none"}, "notes_on_the_results": {"notes": ["Its energy isn't settled. Of the 73 atoms over 5.1 Å away, it moves 52 by more than the 0.5 Å that is allowed. The largest such move is S's 1.26 Å, so the supercell may be too small for it, or the crystal unstable. With the atom put back, the supercell doesn't return to the crystal's state, but stays 3.40 eV above it. In a supercell of 126 atoms that repeats every 9.0 Å, the calculation gave 5.40 eV for the vacancy, against black P (space group Cmce; measured enthalpies usually start from red P or else from white P, which lies higher). Relaxed again without the vacancy, the supercell stays 3.40 eV above the undistorted crystal, so the vacancy is set against the undistorted one, with only 0.05 eV taken off for that. A lone vacancy's energy in this crystal may be very different, so nothing here counts as a value. A learned potential (PET-OMat) gave DFT its first guess.", "The remaining notes are on the crystal's structure and ground state.", "Its volume ends 5% smaller than in the measured structure from which it began. The calculation leaves out thermal and zero-point expansion.", "The ground state's Fermi level lies about 0.6 eV above a gap of about 0.7 eV, with 3 electrons between them for every 63 atoms, and about 0.2 eV below a gap of about 1.8 eV, with 1 hole between them for every 63 atoms. A functional without exact exchange, or a high symmetry, can spread out a carrier that the real crystal traps."]}, "run_times": {"this_property": ["Choice of a supercell: 1 s on 16 vCPUs (AMD EPYC).", "The learned potential PET-OMat, relaxations of a supercell with a vacancy (125 atoms, 1 defect position): 8.0 min on 16 vCPUs (Intel Xeon).", "r²SCAN+rVV10 relaxation in a fixed cell, 4 runs (12 k-points): from 2.1 min (125 atoms, 14 steps) to 3.9 min (125 atoms, 31 steps) on 16 vCPUs (Intel Xeon), summing to 10 min.", "r²SCAN+rVV10 single point, 6 runs: from 18 s (63 atoms, 24 k-points) to 7.3 min (125 atoms, 120 k-points) on 16 vCPUs (Intel Xeon), summing to 20 min.", "Together these used 10 vCPU-hours.", "Its runs, timed or not, include those on the perfect crystal, but not any shared ones behind its element's energy."]}}